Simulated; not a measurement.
{"formula": "ZnInAsTe", "space_group": "R3m", "property": "point defect", "of": {"defect": "N on Te's site"}, "method": {"name": "HSE06 supercell at one k-point, with the atoms held where r²SCAN+rVV10 left them after a search in PBEsol, and corrected for its size", "program": "VASP 6.6.1, with our DFT code for the band gap and the permittivities, and pydefect 0.10.1 for the correction", "known_error": "Only two deep acceptors' levels were checked, which were 0.06 and 0.13 eV deeper than measured."}, "notes": ["Charges from +1 to −1 were calculated, in a supercell of 48 atoms whose images lie 11.4 Å apart. There, at one mean-value k-point, away from Γ, VASP relaxed ten defect structures with PBEsol, and then, with r²SCAN+rVV10, the best at each charge that the defect held. A relaxation stops, often at its first step in the second functional, once it is predicted to gain under 4 meV more in the first or 8 meV in the second, and that gain is counted. One that runs out of steps may have up to 50 meV left. The size correction (after Kumagai and Oba) uses a static permittivity of 12.9.", "Only the nearest neighbours are listed, so longer bonds may be left out.", "A shallow level's depth isn't the hybrid's own, since the model takes its mass and permittivity from the study in r²SCAN.", "The remaining notes are on the crystal's structure and ground state.", "Without spin–orbit coupling, a narrow gap in r²SCAN+rVV10 of a compound of Sb, Te, Hg or Tl can be too wide as well as too narrow.", "With spin–orbit coupling a gap in r²SCAN+rVV10 is usually too narrow, so it needn't be nearer the real one than the gap without."], "caution": "Some of these results are doubtful; see the notes after them.", "structure": {"cell": {"a": 4.303, "c": 21.095}, "sites": [["Zn", "3a", 0, 0, 0], ["In", "3a", 0, 0, 0.4875], ["As", "3a", 0, 0, 0.1149], ["Te", "3a", 0, 0, 0.6227]], "relaxed_in": "r²SCAN+rVV10", "starting_structure": "a calculated one, made by putting other elements into a structure from the Materials Project or the Crystallography Open Database and relaxing it with the learned potential PET-OMat"}, "values": {"host_band_gap_eV": 1.01, "stable_charges": [0, -1], "transition_levels": [{"charges": "0/-1", "above_valence_band_eV": 0.04, "below_conduction_band_eV": 0.98, "kind": "shallow acceptor"}]}, "ground_state": {"method": "r²SCAN+rVV10", "program": "our DFT code", "energy_above_hull_meV_per_atom": 10, "magnetic_order": "none"}, "notes_on_the_results": {"notes": ["VASP then ran HSE06 on two of the defect's structures and on the perfect cell, with the atoms held. Those are the states that were stable in r²SCAN or might become so, and the hybrid hasn't tested any other charge. The valence-band top is the perfect cell's highest level, moved by r²SCAN's step from its k-point to the true top, and the gap of 1.0 eV is HSE06's by our DFT code. These values leave out spin–orbit coupling, which narrows the ground state's gap by 0.19 eV.", "As the Fermi level rises through the gap, the defect's charge goes from 0 to −1. (0/−1) is shallow: no deeper state of its hole was found, and a hydrogen-like model with a calculated band mass of 0.43 free-electron masses binds it by roughly 0.035 eV. No positive state was found to be stable in the gap.", "Counting from the valence-band top, the study from r²SCAN+rVV10's energies, in the same gap, has (0/−1) shallow, about 0.035 eV from the valence-band top by a hydrogen-like model.", "At a charge of −1, it has 3 Zn at 2.01 Å and 1 In at 2.23 Å, where Te had 3 Zn at 2.65 Å and 1 In at 2.85 Å.", "In HSE06 some of the charge is in a band at a charge of 0, so that state is left out.", "These further numbers aren't settled. A state at a charge of 0 isn't counted, since some of the charge is in a band. If it is counted, then by HSE06's own states, at 0 and −1, (0/−1) lies 0.13 eV above the valence-band top. The energy of so spread a hole depends on the cell. At its one k-point, the perfect crystal's highest filled level lies 0.08 eV below the valence-band top, and the hole gains up to 0.10 eV by exchange with itself."]}, "run_times": {"this_property": ["Our DFT code, r²SCAN single point, 2 runs (4 atoms): 5 s (108 k-points) and 6 s (392 k-points) on 4 vCPUs.", "Our DFT code, r²SCAN single point with band energies, 5 runs (4 atoms, 196 k-points): from 7 s (bands at 4 k-points) to 19 s (bands at 150 k-points) on 4 vCPUs, summing to 52 s.", "Our DFT code, HSE06 single point with band energies (4 atoms, 196 k-points, bands at 2 k-points): 53 s on 16 vCPUs (AMD EPYC).", "Our DFT code, r²SCAN DFPT Γ-point phonons, permittivity and Born charges with their ground state (4 atoms, 392 k-points, further k-points of its own for the field's response): 73 s on 16 vCPUs (AMD EPYC).", "pydefect, finite-size charge corrections, 10 runs: 2 s each on 4 vCPUs, summing to 20 s.", "Its runs, timed or not, include those on the perfect crystal, and the semilocal search for the defect's structures."]}}